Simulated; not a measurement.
{"formula": "CuInHfTe2S", "space_group": "Cmcm", "property": "effective masses", "method": {"name": "r²SCAN without spin–orbit coupling or phonons, as the bare bands' conductivity masses, averaged over each edge's carriers at 300 K", "program": "The DFT code and BoltzTraP2 26.3.1"}, "notes": ["A carrier's mass is the harmonic mean over directions.", "The distance to the next band is the least at one k-point, among the states within 0.1 eV of the edge.", "Spin–orbit coupling on its heavy atoms can change the masses markedly.", "The remaining notes are on the crystal's structure and ground state.", "r²SCAN puts Cu's and Ag's filled d levels too high, so such a compound's gap is typically 0.6 to 1.1 eV too narrow, and can close."], "caution": "Some of these results are doubtful; see the notes after them.", "values": {"electron_mass_mₑ": 0.27, "electron_masses_by_direction_mₑ": {"along a": 0.12, "along c": 0.68, "along b": 0.7}, "electron_density_of_states_mass_mₑ": 0.35, "effective_density_of_conduction_states_at_300_K_per_cm3": 5.2e+18, "conduction_bottom_at": "Γ", "distance_to_the_next_conduction_band_eV": 0.15, "hole_mass_mₑ": 0.27, "hole_masses_by_direction_mₑ": {"along a": 0.1, "along b": 1.5, "along c": 1.8}, "hole_density_of_states_mass_mₑ": 0.61, "effective_density_of_valence_states_at_300_K_per_cm3": 1.2e+19, "valence_top_at": "Γ", "distance_to_the_next_valence_band_eV": 0.05}, "structure": {"cell": {"a": 3.958, "b": 15.112, "c": 10.024}, "sites": [["Cu", "4c", 0, 0.4738, 0.25], ["In", "4c", 0, 0.7195, 0.25], ["Hf", "4a", 0, 0, 0], ["Te", "8f", 0, 0.3645, 0.0514], ["S", "4c", 0, 0.0541, 0.25]], "relaxed_in": "r²SCAN", "starting_structure": "a calculated one from the Open Quantum Materials Database"}, "ground_state": {"method": "r²SCAN", "program": "dft", "energy_above_hull_meV_per_atom": 118, "magnetic_order": "none"}, "notes_on_the_results": {"notes": ["The gap of these bands, 0.26 eV, is well under HSE06's with spin–orbit coupling, 0.49, so a light band's mass is probably too light."], "on_the_method": {"known_error": "These bands' gap is far from HSE06's, which our tests don't cover, and a light band's mass can then be off by a factor of two or more."}}, "run_times": {"this_property": ["r²SCAN single point with band energies, 6 runs (12 atoms, 80 k-points): from 11 s (bands at 48 k-points) to 29 s (bands at 320 k-points) on 16 vCPUs (AMD EPYC), summing to 2.0 min.", "BoltzTraP2, band interpolation and Boltzmann transport (12 atoms, 6 bands, 703 irreducible k-points): 17 s on 4 vCPUs (Intel Xeon).", "Together these used 34 vCPU-minutes."]}}